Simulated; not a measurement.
{"formula": "YFeCo3B", "space_group": "P6/mmm", "property": "orbital make-up of the electronic states", "method": {"name": "r²SCAN, with Löwdin's projections of the states", "program": "our DFT code", "known_error": "In our tests on 61 crystals, our DFT code and VASP agreed within 0.05 eV on a centre and 1 point on a share nine times in ten, but another choice of orbitals often changes a share by 10 to 60% of itself, and typically moves a centre by 0.1 eV, or by 0.3 for an early metal's d and 0.7 for a metal's p."}, "notes": ["Our DFT code projects the states on free atoms' orbitals, made orthogonal by Löwdin's method, and our own script averages over energy, so counts and shares are approximate.", "A shell's centre is the mean energy of the middle 80% of its filled states, over all its element's atoms, and its marks are the means around their 10% and 90% points. Its count includes its share of the bonds, so a formally empty shell has one too.", "Energies are from the Fermi level, and states are counted down to −12 eV, or −17 for Y 4d and B 2p. A shell may have gaps between its marks, so its centre is a mean and needn't be a level. Weight in a distant band can pull a mark far out, and the centre too.", "Densities of states are of both spins, and are converged to about 5%, except beside narrow peaks and in dips. Those at the Fermi level are averaged over about 0.1 eV, so beside a steep edge they take in its tail.", "The rest of the states lies in shells that aren't named, such as most elements' outer s, or in no orbital, as between the atoms. Most metals' empty p shells aren't projected on, so their neighbours' counts and shares take in part of that weight.", "The d shell of Y is wide enough to take in part of the neighbours' states, so its weight in the filled states and at the Fermi level can be too high.", "The remaining notes are on the crystal's structure and ground state.", "r²SCAN puts the magnetic metals Cr, Fe and Co too low in energy beside many of their compounds, so one that has been made can seem unstable, most of all where that element is among its competing phases.", "r²SCAN can give a metal moments that are too large, or that the real one lacks, and can choose the wrong order."], "values": {"filled_shells": {"Y 4d": {"electrons_per_atom": 2.3, "centre_eV": -2.79, "lower_mark_eV": -6.2, "upper_mark_eV": -0.7}, "Fe 3d": {"electrons_per_atom": 6.6, "centre_eV": -3.2, "lower_mark_eV": -4.7, "upper_mark_eV": -1.3}, "Co 3d": {"electrons_per_atom": 7.8, "centre_eV": -2.5, "lower_mark_eV": -4.5, "upper_mark_eV": -0.9}, "B 2p": {"electrons_per_atom": 2.8, "centre_eV": -4.11, "lower_mark_eV": -6.4, "upper_mark_eV": -1.3}}, "states_at_the_fermi_level_per_eV_per_atom": 0.69, "mean_states_per_eV_per_atom_in_ranges_from_the_fermi_level": {"−1.5 to 0 eV": 0.85, "−0.3 to 0 eV": 0.51, "0 to 0.3 eV": 0.93, "0 to 1.5 eV": 0.82}, "shares_at_the_fermi_level_percent": {"Co 3d": 69, "Fe 3d": 9, "Y 4d": 8, "B 2p": 4, "the rest": 9}, "states_at_the_fermi_level_per_eV_per_atom_of_its_element": {"Y 4d": 0.34, "Fe 3d": 0.38, "Co 3d": 0.95, "B 2p": 0.16}}, "structure": {"cell": {"a": 5.061, "c": 6.804}, "sites": [["Y", "1a", 0, 0, 0], ["Y", "1b", 0, 0, 0.5], ["Fe", "2c", "1/3", "2/3", 0], ["Co", "6i", 0.5, 0, 0.2869], ["B", "2d", "1/3", "2/3", 0.5]], "relaxed_in": "r²SCAN", "starting_structure": "a calculated one from the Materials Project"}, "ground_state": {"method": "r²SCAN", "program": "our DFT code", "energy_above_hull_meV_per_atom": 74, "magnetic_order": "antiferromagnetic"}, "notes_on_the_results": {"notes": ["Within 1.5 eV of the Fermi level the density of states, per eV and atom and averaged over about 0.1 eV, is highest (1.54) at −1.35 eV. Within 1.5 eV of the Fermi level it is lowest (0.49) at +0.50 eV."]}, "run_times": {"this_property": ["Our DFT code, r²SCAN single point with density of states (24 atoms, 192 k-points, 1,125-point k-mesh for the density of states, spin-polarised): 57 s on 16 vCPUs (AMD EPYC)."]}}